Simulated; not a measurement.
{"formula": "In2O3", "space_group": "Pbca", "property": "orbital make-up of the electronic states", "method": {"name": "r²SCAN, with Löwdin's projections of the states", "program": "our DFT code", "known_error": "In our tests on 61 crystals, our DFT code and VASP agreed within 0.05 eV on a centre and 1 point on a share nine times in ten, but another choice of orbitals often changes a share by 10 to 60% of itself, and typically moves a centre by 0.1 eV, or by 0.3 for an early metal's d and 0.7 for a metal's p."}, "notes": ["Our DFT code projects the states on free atoms' orbitals, made orthogonal by Löwdin's method, and our own script averages over energy, so counts and shares are approximate.", "A shell's centre is the mean energy of the middle 80% of its filled states, over all its element's atoms, and its marks are the means around their 10% and 90% points. Its count includes its share of the bonds, so a formally empty shell has one too.", "What a shell has below the lowest energy that is counted, as in the 2s bands of N, O and F, is left out, so its count can be short.", "Energies are from the valence-band top, and states are counted down to −12 eV, or −17 for In 5s. A shell may have gaps between its marks, so its centre is a mean and needn't be a level. Weight in a distant band can pull a mark far out, and the centre too.", "The shares of the highest filled and the lowest empty state are means over any states that are degenerate with them. Those within 0.3 eV can differ, since a flatter band nearby can outweigh that state.", "The rest of the states lies in shells that aren't named, such as most elements' outer s, or in no orbital, as between the atoms.", "These states are calculated without spin–orbit coupling, which would split In 5p.", "The remaining notes are on the crystal's structure and ground state.", "A real form can lie above another if it is made at high pressure or temperature. DFT can also misrank two forms, as r²SCAN puts rutile above anatase, and hcp Co above bcc.", "The gap of an oxide of Zn, Cd, In or tetravalent Sn in r²SCAN is often half the real one."], "caution": "The crystal's structure or ground state is in some doubt; see the notes after the results.", "structure": {"cell": {"a": 5.515, "b": 5.701, "c": 15.948}, "sites": [["In", "8c", 0.0001, 0.2026, 0.0707], ["In", "8c", 0.0025, 0.2432, 0.8182], ["O", "8c", 0.141, 0.1218, 0.2018], ["O", "8c", 0.1468, 0.6588, 0.5523], ["O", "8c", 0.2058, 0.5246, 0.8753]], "relaxed_in": "r²SCAN", "starting_structure": "a calculated one from the Materials Project"}, "values": {"filled_shells": {"In 5s": {"electrons_per_atom": 0.5, "centre_eV": -4.36, "lower_mark_eV": -5.2, "upper_mark_eV": -2.4}, "In 5p": {"electrons_per_atom": 0.7, "centre_eV": -2.66, "lower_mark_eV": -4.5, "upper_mark_eV": -1.0}, "O 2p": {"electrons_per_atom": 4.9, "centre_eV": -1.74, "lower_mark_eV": -4.4, "upper_mark_eV": -0.2}}, "shares_within_0.3_eV_of_the_valence_band_top_percent": {"O 2p": 95, "In 5p": 1, "the rest": 4}, "shares_within_0.3_eV_of_the_conduction_band_bottom_percent": {"In 5s": 62, "O 2p": 7, "In 5p": 4, "the rest": 28}, "shares_of_the_highest_filled_state_percent": {"O 2p": 96, "the rest": 4}, "shares_of_the_lowest_empty_state_percent": {"In 5s": 69, "In 5p": 1, "O 2p": 1, "the rest": 30}}, "ground_state": {"method": "r²SCAN", "program": "our DFT code", "energy_above_hull_meV_per_atom": 32, "magnetic_order": "none"}, "notes_on_the_results": {"notes": ["The remaining notes are on the crystal's structure and ground state.", "The crystal lies 32 meV per atom above another structure of this formula, a measured one (COD 2310009) in space group Ia-3."]}, "run_times": {"this_property": ["Our DFT code, r²SCAN single point with density of states (40 atoms, 75 k-points, 400-point k-mesh for the density of states): 77 s on 16 vCPUs (AMD EPYC)."]}}